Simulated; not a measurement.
{"formula": "CaCdGe", "space_group": "P-62m", "property": "plasma frequency and Fermi velocity", "method": {"name": "r²SCAN", "program": "The DFT code and BoltzTraP2 26.3.1", "known_error": "In our tests on 28 metals, its plasma frequencies missed the measured ones by 13% in the median and were mostly too high, most of all in the magnets Fe and FeSn, at 1.7 and 2.6 times the measured."}, "notes": ["BoltzTraP2 interpolated the bands from 555 irreducible k-points. The sums over the Fermi surface are at 300 K, without spin–orbit coupling. The plasma frequency is Drude's, unscreened. All electrons are taken to have one mean free path λ, which isn't calculated. Correlations that make electrons heavier are left out."], "caution": "Some of these results are doubtful; see the notes after them.", "values": {"plasma_frequency_eV": 0.91, "rms_fermi_velocity_1e5_m_per_s": 4.52, "resistivity_times_mean_free_path_1e-16_ohm_m2": 292, "lowest_plasma_frequency_eV": 0.78, "highest_plasma_frequency_eV": 1.11, "resistivity_times_mean_free_path_along_best_axis_1e-16_ohm_m2": 218, "resistivity_times_mean_free_path_along_worst_axis_1e-16_ohm_m2": 351}, "structure": {"cell": {"a": 7.305, "c": 4.472}, "sites": [["Ca", "3f", 0.4189, 0, 0], ["Cd", "3g", 0.7454, 0, 0.5], ["Ge", "1a", 0, 0, 0], ["Ge", "2d", "1/3", "2/3", 0.5]], "relaxed_in": "r²SCAN", "starting_structure": "a calculated one from the Materials Project"}, "ground_state": {"method": "r²SCAN", "program": "dft", "energy_above_hull_meV_per_atom": 0, "magnetic_order": "none"}, "notes_on_the_results": {"notes": ["The plasma frequency is 0.78 eV in the ab plane and 1.11 along c, with a root mean square of 0.91. On their own k-mesh, these sums have 0.035 states per eV and atom at the Fermi level.", "The resistivity times λ is 351 × 10⁻¹⁶ Ω m² in the ab plane and 218 along c, with a harmonic mean of 292.", "In this method it has few carriers, whose number rests on a slight overlap of the bands, so these figures are only rough."]}, "run_times": {"this_property": ["r²SCAN single point with band energies, 2 runs (9 atoms, 324 k-points): 32 s (bands at 48 k-points) and 43 s (bands at 96 k-points) on 4 vCPUs (AMD EPYC).", "r²SCAN single point with band energies, 5 runs (9 atoms, 324 k-points): from 15 s (bands at 231 k-points) to 32 s (bands at 555 k-points) on 16 vCPUs (AMD EPYC), summing to 1.8 min.", "BoltzTraP2, band interpolation and Boltzmann transport, 4 runs (9 atoms, 3 bands): from 3 s (231 irreducible k-points) to 5 s (555 irreducible k-points) on 4 vCPUs (AMD EPYC), summing to 16 s.", "Together these used 34 vCPU-minutes."]}}